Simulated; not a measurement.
{"formula": "Th2TiN4", "space_group": "Cmce", "property": "band gap", "method": {"name": "HSE06, without phonons or spin–orbit coupling, but for the values that name the coupling", "program": "dft", "known_error": "In our tests on 150 semiconductors to which it gave 1 to 4 eV, HSE06 missed the measured gap by 0.3 eV on average, and was up to about 1 eV too narrow in ionic ones."}, "notes": ["The change that spin–orbit coupling makes to the gap is from HSE06 made self-consistent with it.", "In our tests on 16 gaps under 4 eV, HSE06 with the coupling was 0.2 eV narrower than measured on average, and it can be 1 eV narrower in an ionic crystal.", "Coordinates of k are in the reciprocal axes of the conventional cell."], "structure": {"cell": {"a": 5.552, "b": 12.429, "c": 5.642}, "sites": [["Th", "8f", 0, 0.141, 0.4872], ["Ti", "4a", 0, 0, 0], ["N", "8e", 0.25, 0.4837, 0.25], ["N", "8f", 0, 0.1746, 0.0609]], "relaxed_in": "r²SCAN", "starting_structure": "a calculated one from the Alexandria database"}, "values": {"band_gap_eV": 1.19, "gap_type": "direct", "valence_top_at": "zone-boundary point k = (0, 1, 0)", "conduction_bottom_at": "zone-boundary point k = (0, 1, 0)", "least_direct_gap_eV": 1.19, "band_gap_with_spin_orbit_eV": 1.1, "least_direct_gap_with_spin_orbit_eV": 1.1}, "ground_state": {"method": "r²SCAN", "program": "dft", "energy_above_hull_meV_per_atom": 0, "band_gap_eV": 0.58, "band_gap_with_spin_orbit_eV": 0.51, "magnetic_order": "none"}, "run_times": {"this_property": ["HSE06 single point with band energies, 2 runs (14 atoms, bands at 1 k-point): 22 s (3×3×3 k-mesh) and 40 s (90 k-points) on 16 vCPUs (AMD EPYC).", "HSE06+SOC single point with band energies (14 atoms, 3×3×3 k-mesh, bands at 1 k-point): 1.7 min on 16 vCPUs (AMD EPYC).", "Together these used 43 vCPU-minutes."]}}